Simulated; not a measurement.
{"formula": "NaGaSiO4", "space_group": "P6_3", "property": "band gap under pressure", "method": {"name": "r²SCAN, from cells of slightly less and more volume with the shape and atoms relaxed, at 0 K", "program": "dft", "known_error": "In our tests of r²SCAN on nine mostly stiff crystals without moments, the gap's dE/d ln V was on average 1.0 eV from the measured one and its dE/dP 7 meV per GPa, though a soft crystal's error per GPa can be many times that."}, "notes": ["The remaining notes are on the crystal's structure and ground state.", "The gap in r²SCAN is typically 20 to 30% too narrow, by our tests."], "values": {"gap_slope_with_pressure_meV_per_GPa": 59.5, "gap_slope_with_log_volume_eV": -3.15, "least_direct_gap_slope_with_log_volume_eV": -3.15, "hydrostatic_bulk_modulus_GPa": 52.9}, "structure": {"cell": {"a": 8.723, "c": 8.241}, "sites": [["Na", "2a", 0, 0, 0], ["Na", "2b", "1/3", "2/3", 0.0095], ["Na", "2b", "1/3", "2/3", 0.5866], ["Ga", "6c", 0.0288, 0.343, 0.3234], ["Si", "6c", 0.0257, 0.342, 0.7085], ["O", "6c", 0.0881, 0.5345, 0.7914], ["O", "6c", 0.1048, 0.2376, 0.8111], ["O", "6c", 0.1171, 0.3811, 0.5296], ["O", "6c", 0.1885, 0.7785, 0.1921]], "relaxed_in": "r²SCAN", "starting_structure": "a calculated one from the Materials Project"}, "ground_state": {"method": "r²SCAN", "program": "dft", "energy_above_hull_meV_per_atom": 0, "band_gap_eV": 4.69, "magnetic_order": "none"}, "notes_on_the_results": {"notes": ["With 2% less and more volume (steps of 0.02 in ln V), and the shape and atoms relaxed, the pressure changes by +1.10 and −1.01 GPa, which is a bulk modulus of 52.9 GPa. Each 1% of volume changes a by 0.27% and c by 0.46%.", "The r²SCAN gap changes by +63 meV when squeezed and by −63 meV when stretched, so dE/d ln V is −3.15 eV and dE/dP is 59.5 meV per GPa.", "The gap stays direct, so the least direct gap has nearly the same slope."]}, "run_times": {"this_property": ["r²SCAN relaxation in a fixed cell, 5 runs (42 atoms, 5×5×5 k-mesh): from 25 s (3 steps) to 53 s (5 steps) on 16 vCPUs (AMD EPYC), summing to 3.2 min.", "r²SCAN single point with band energies, 3 runs (42 atoms, 3×3×3 k-mesh, bands at 21 k-points): 17 to 19 s each on 16 vCPUs (AMD EPYC), summing to 54 s.", "Together these used 65 vCPU-minutes."]}}